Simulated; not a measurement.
{"formula": "CoZrF6", "space_group": "R-3", "property": "band gap and magnetic moments under pressure", "method": {"name": "r²SCAN+U (U = 2.3 eV on Co), from cells of slightly less and more volume with the shape and atoms relaxed, at 0 K", "program": "dft", "known_error": "In our tests of r²SCAN on nine mostly stiff crystals without moments, the gap's dE/d ln V was on average 1.0 eV from the measured one and its dE/dP 7 meV per GPa, though a soft crystal's error per GPa can be many times that, and those tests say nothing of a magnet's slopes."}, "notes": ["The remaining notes are on the crystal's structure and ground state.", "In our tests on five chlorides and bromides, the gap in r²SCAN with a U was up to 1.5 eV too narrow. We have tested no fluoride, whose gap may be several eV too narrow.", "r²SCAN+U can choose the wrong magnetic order, or give one to a crystal that really has none."], "caution": "Some of these results are doubtful; see the notes after them.", "values": {"gap_slope_with_pressure_meV_per_GPa": 32.4, "gap_slope_with_log_volume_eV": -0.24, "least_direct_gap_slope_with_log_volume_eV": 0.22, "log_moment_slope_with_log_volume": 0.0, "hydrostatic_bulk_modulus_GPa": 7.6}, "structure": {"cell": {"a": 5.481, "c": 13.91}, "sites": [["Co", "3a", 0, 0, 0], ["Zr", "3b", 0, 0, 0.5], ["F", "18f", -0.0029, 0.4075, 0.7498]], "relaxed_in": "r²SCAN+U (U = 2.3 eV on Co)", "starting_structure": "a measured one from the Crystallography Open Database"}, "ground_state": {"method": "r²SCAN+U", "program": "dft", "energy_above_hull_meV_per_atom": 21, "band_gap_eV": 4.0, "magnetic_order": "antiferromagnetic"}, "notes_on_the_results": {"notes": ["With 2% less and more volume (steps of 0.02 in ln V), and the shape and atoms relaxed, in the same magnetic order, the pressure changes by +0.16 and −0.14 GPa, which is a bulk modulus of 7.6 GPa. Each 1% of volume changes a by 0.54% and c by −0.08%.", "The r²SCAN+U gap changes by +4 meV when squeezed and by −6 meV when stretched, so dE/d ln V is −0.24 eV and dE/dP is 32.4 meV per GPa.", "The least direct gap changes by −5 meV when squeezed and by +4 meV when stretched, so its dE/d ln V is 0.22 eV and its dE/dP is −29.8 meV per GPa.", "The integral of the spin density's size, which is 0.38 μB per atom, changes by +0.01% when squeezed and by −0.01% when stretched, so d ln m/d ln V is 0.00.", "A slope of under 1 eV in the volume is within the method's error, so even its sign is unsure."]}, "run_times": {"this_property": ["r²SCAN+U relaxation in a fixed cell, 9 runs (16 atoms, 168 k-points, spin-polarised): from 27 s (1 step) to 85 s (4 steps) on 16 vCPUs (AMD EPYC), summing to 9.4 min.", "r²SCAN+U single point with band energies, 3 runs (16 atoms, 168 k-points, bands at 95 k-points, spin-polarised): 24 to 30 s each on 16 vCPUs (AMD EPYC), summing to 82 s.", "Together these used 2.9 vCPU-hours."]}}